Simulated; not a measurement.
{"material": "amorphous Ti₀.₆Sc₀.₄O₁.₃₁N₀.₃₃ on Si", "family": "amorphous insulators on silicon, germanium and other cubic channels", "design": {"channel": "Si", "host": "Ti", "guest": "Sc", "share": 0.4, "nitrogen": 0.2}, "what": "one periodic stack of amorphous Ti₀.₆Sc₀.₄O₁.₃₁N₀.₃₃ and Si(001), with two interfaces", "formula": "Sc18Ti27N18O70Si88", "method": "A stack is periodic, with two abrupt interfaces on Si(001), and has no native oxide, interlayer, hydrogen or fixed charge. The insulator has just enough extra anions to take the electrons of the faces' cut bonds. The insulator was melted and quenched between the faces by the learned potential PET-MAD, with every mass set to 25 u, under restraints that keep the channel whole, its back bonds free of anions, the anions apart and the film unpolarised. Then r²SCAN relaxed it for up to about eight steps at one k-point, with the channel's inner planes held, and lined up the two sides by the potentials at their atoms. The insulator's edges are medians over 6 cells of the glass alone, which PET-MAD quenched and r²SCAN relaxed. They are from PBE0 with 1/ε∞ of exact exchange, in one snapshot of PET-MAD's zero-point and 300 K vibrations. The channel's edges are HSE06's at r²SCAN's lattice, with the valence edge raised as spin–orbit coupling raises r²SCAN's. The code is our DFT code, but for the channel's lattice and spin–orbit shift and the glass's ε∞, which are VASP's.", "check_against_measurements": {"summary": "This method failed its check, against internal photoemission from one group on 12 channels and photoemission from seven groups on silicon. Between channels, a change in the insulator's conduction edge over the channel's valence edge was 0.68 eV off (root mean square), where 0.5 was allowed and predicting no change gives 0.70. A change of insulator was 0.69 eV off for electrons, against 0.64, and 0.87 for holes, against 0.92. Without silica, both were about twice as far off as predicting no change. Against internal photoemission, the conduction edges of insulators other than silica lay 0.5 eV too low on silicon, on average, and 0.5 eV too high on germanium. Barriers for holes were 0.7 eV too high on average, and Al₂O₃'s and HfO₂'s on silicon 0.9 to 2.3 eV too high. Nine of the alloy channels weren't compared, SiGe among them. The channel's gap, which the barrier for electrons subtracts, is unchecked, as are the density, the permittivity and the bonds.", "properties": {}}, "caveats": ["The potential feels no long-range field, and it sets where the ions near the interface end up, and so the interface's dipole. Melting eight pairs again in r²SCAN moved their mean barriers by up to 0.7 eV, and the standard errors leave that out.", "A stack has a gap if r²SCAN gives it over 0.3 eV at its one k-point. The others are averaged in, and the mean is unsound if they are the majority.", "By our own rule, a cell is partly crystallised if its cations' strongest Bragg peak is over half a perfect crystal's. Glassy ones have 0.15 to 0.4 of it, and some lie between.", "The hybrid's gaps of these glasses can miss those of real films by about 2 eV either way. Silica's is 9.9 eV against a measured 8.9 (Afanas'ev and Stesmans, 2000)."], "against_photoemission": "This very pair wasn't compared. In the check's TiO₂ on Si, the barrier for holes is 1.13 eV above one group's measured value. Nitrogen moves the valence edge, and this design may miss by another amount.", "this_stack": {"electron_barrier_ev": 0.122, "hole_barrier_ev": 2.556, "r2scan_gap_at_one_k_point_ev": 0.504}, "mean_of_all_stacks": {"electron_barrier_ev": 0.065, "hole_barrier_ev": 2.613, "percent_with_a_gap": 50.0}, "partly_crystallised": false, "strongest_bragg_peak_of_the_cations": 0.307, "mean_atom_of_the_channel_faces": {"bonds_to_insulator_anions": 2.0, "bonds_to_insulator_cations": 0.188, "bonds_along_the_face": 0.0, "share_with_under_four_bonds": 0.0}, "largest_force_left_ev_angstrom": 0.058, "quench_ps": 14.1, "structure_from_learned_potential": {"lattice_angstrom": [[10.88, 0.0, 0.0], [0.0, 10.88, 0.0], [0.0, 0.0, 30.023]], "sites_fractional": [["Si", 0.0351, 0.0216, 0.4464], ["Si", 0.2239, 0.2338, 0.4457], ["Si", 0.0115, 0.5174, 0.4503], ["Si", 0.2262, 0.7224, 0.4538], ["Si", 0.5209, 0.0256, 0.4516], ["Si", 0.7401, 0.2215, 0.4634], ["Si", 0.5189, 0.5199, 0.4532], ["Si", 0.7286, 0.7264, 0.4616], ["Si", 0.1161, 0.3767, 0.4042], ["Si", 0.3791, 0.1308, 0.4058], ["Si", 0.1352, 0.8713, 0.4053], ["Si", 0.3746, 0.6236, 0.4081], ["Si", 0.6352, 0.3713, 0.4137], ["Si", 0.877, 0.1275, 0.4095], ["Si", 0.6284, 0.872, 0.412], ["Si", 0.8682, 0.6299, 0.4096], ["Si", 0.9941, 0.2491, 0.3611], ["Si", 0.256, 0.0008, 0.3614], ["Si", 0.9983, 0.7508, 0.363], ["Si", 0.2508, 0.4999, 0.3621], ["Si", 0.5068, 0.2569, 0.3634], ["Si", 0.7516, 0.9983, 0.3646], ["Si", 0.5001, 0.7524, 0.364], ["Si", 0.7503, 0.4982, 0.3642], ["Si", 0.125, 0.125, 0.3171], ["Si", 0.375, 0.375, 0.3171], ["Si", 0.125, 0.625, 0.3171], ["Si", 0.375, 0.875, 0.3171], ["Si", 0.625, 0.125, 0.3171], ["Si", 0.875, 0.375, 0.3171], ["Si", 0.625, 0.625, 0.3171], ["Si", 0.875, 0.875, 0.3171], ["Si", 0.0, 0.0, 0.2718], ["Si", 0.25, 0.25, 0.2718], ["Si", 0.0, 0.5, 0.2718], ["Si", 0.25, 0.75, 0.2718], ["Si", 0.5, 0.0, 0.2718], ["Si", 0.75, 0.25, 0.2718], ["Si", 0.5, 0.5, 0.2718], ["Si", 0.75, 0.75, 0.2718], ["Si", 0.125, 0.375, 0.2265], ["Si", 0.375, 0.125, 0.2265], ["Si", 0.125, 0.875, 0.2265], ["Si", 0.375, 0.625, 0.2265], ["Si", 0.625, 0.375, 0.2265], ["Si", 0.875, 0.125, 0.2265], ["Si", 0.625, 0.875, 0.2265], ["Si", 0.875, 0.625, 0.2265], ["Si", 0.0, 0.25, 0.1812], ["Si", 0.25, 0.0, 0.1812], ["Si", 0.0, 0.75, 0.1812], ["Si", 0.25, 0.5, 0.1812], ["Si", 0.5, 0.25, 0.1812], ["Si", 0.75, 0.0, 0.1812], ["Si", 0.5, 0.75, 0.1812], ["Si", 0.75, 0.5, 0.1812], ["Si", 0.125, 0.125, 0.1359], ["Si", 0.375, 0.375, 0.1359], ["Si", 0.125, 0.625, 0.1359], ["Si", 0.375, 0.875, 0.1359], ["Si", 0.625, 0.125, 0.1359], ["Si", 0.875, 0.375, 0.1359], ["Si", 0.625, 0.625, 0.1359], ["Si", 0.875, 0.875, 0.1359], ["Si", 0.0024, 0.9984, 0.0896], ["Si", 0.2483, 0.2482, 0.0893], ["Si", 0.0054, 0.4977, 0.0896], ["Si", 0.2487, 0.7474, 0.0886], ["Si", 0.5019, 0.9997, 0.0901], ["Si", 0.7472, 0.2486, 0.0908], ["Si", 0.4982, 0.5047, 0.0898], ["Si", 0.7497, 0.7469, 0.0904], ["Si", 0.1242, 0.3691, 0.0416], ["Si", 0.3772, 0.1245, 0.0443], ["Si", 0.1203, 0.8681, 0.0421], ["Si", 0.3712, 0.6218, 0.0411], ["Si", 0.625, 0.3786, 0.0464], ["Si", 0.8683, 0.1188, 0.0462], ["Si", 0.6232, 0.87, 0.0448], ["Si", 0.8811, 0.6261, 0.046], ["Si", 0.9721, 0.257, 0.0003], ["Si", 0.2717, 0.9751, 0.0015], ["Si", 0.9726, 0.7641, 0.9945], ["Si", 0.2689, 0.4731, 0.9945], ["Si", 0.4833, 0.2738, 0.0009], ["Si", 0.7715, 0.9675, 0.0006], ["Si", 0.4827, 0.7672, 0.9972], ["Si", 0.7787, 0.4778, 0.0041], ["O", 0.7704, 0.242, 0.9052], ["O", 0.7104, 0.4776, 0.5606], ["O", 0.6777, 0.0463, 0.607], ["O", 0.5674, 0.8608, 0.6689], ["Ti", 0.9425, 0.4946, 0.6431], ["O", 0.2788, 0.6581, 0.7088], ["Sc", 0.6391, 0.924, 0.7289], ["N", 0.8616, 0.9295, 0.7], ["N", 0.7745, 0.4979, 0.6592], ["O", 0.3779, 0.3714, 0.9848], ["Sc", 0.1854, 0.2985, 0.7139], ["O", 0.366, 0.3027, 0.7432], ["Ti", 0.0726, 0.5892, 0.535], ["O", 0.6189, 0.6238, 0.4691], ["O", 0.1967, 0.4952, 0.8357], ["N", 0.8675, 0.8661, 0.9752], ["O", 0.6083, 0.6777, 0.5951], ["O", 0.6865, 0.2733, 0.8051], ["Ti", 0.6442, 0.1348, 0.916], ["Sc", 0.7765, 0.6532, 0.5724], ["O", 0.9419, 0.5391, 0.5812], ["O", 0.9578, 0.5028, 0.8018], ["N", 0.1383, 0.1191, 0.4716], ["O", 0.0816, 0.8735, 0.6443], ["O", 0.0232, 0.1672, 0.9603], ["Ti", 0.5871, 0.1305, 0.6524], ["O", 0.2303, 0.0155, 0.9506], ["O", 0.7333, 0.5334, 0.9553], ["Sc", 0.3502, 0.8989, 0.9067], ["N", 0.7782, 0.7276, 0.8742], ["Ti", 0.3492, 0.9032, 0.5338], ["O", 0.0585, 0.7628, 0.7369], ["Sc", 0.5265, 0.2032, 0.7605], ["O", 0.2944, 0.3995, 0.669], ["O", 0.6764, 0.4504, 0.881], ["Ti", 0.7169, 0.3482, 0.6861], ["O", 0.9144, 0.982, 0.5708], ["O", 0.2008, 0.1712, 0.6476], ["O", 0.0445, 0.7484, 0.5508], ["O", 0.0559, 0.1602, 0.726], ["N", 0.4937, 0.5881, 0.6811], ["Ti", 0.4408, 0.7555, 0.6937], ["O", 0.6433, 0.0385, 0.7844], ["O", 0.0262, 0.6941, 0.9514], ["O", 0.8114, 0.8057, 0.6109], ["O", 0.2341, 0.0104, 0.5589], ["O", 0.8762, 0.3097, 0.6], ["Ti", 0.8891, 0.106, 0.7066], ["O", 0.4286, 0.1007, 0.6312], ["Sc", 0.3803, 0.285, 0.627], ["Sc", 0.6104, 0.858, 0.6062], ["Sc", 0.6388, 0.6314, 0.9067], ["N", 0.5239, 0.7711, 0.7491], ["O", 0.7409, 0.1697, 0.6901], ["Sc", 0.1176, 0.6118, 0.9059], ["O", 0.9592, 0.471, 0.5007], ["N", 0.7948, 0.248, 0.5158], ["Ti", 0.5755, 0.4593, 0.8321], ["N", 0.941, 0.1001, 0.643], ["Sc", 0.2809, 0.9927, 0.6299], ["O", 0.5521, 0.2209, 0.9572], ["O", 0.3787, 0.8754, 0.9809], ["Ti", 0.9248, 0.8542, 0.5315], ["O", 0.4248, 0.872, 0.5847], ["Ti", 0.9359, 0.8857, 0.7572], ["Sc", 0.1172, 0.6071, 0.7849], ["Ti", 0.3165, 0.4029, 0.7954], ["O", 0.9651, 0.4526, 0.8939], ["O", 0.4324, 0.4422, 0.5888], ["Sc", 0.8295, 0.9008, 0.905], ["N", 0.581, 0.2999, 0.6442], ["Ti", 0.5423, 0.9977, 0.8375], ["O", 0.2874, 0.7801, 0.4992], ["Sc", 0.3151, 0.1651, 0.849], ["Ti", 0.1918, 0.1654, 0.5326], ["Ti", 0.3411, 0.4144, 0.5393], ["Ti", 0.047, 0.223, 0.6264], ["Ti", 0.1405, 0.747, 0.684], ["O", 0.628, 0.1207, 0.4675], ["N", 0.4382, 0.5259, 0.7749], ["O", 0.0606, 0.2087, 0.5632], ["O", 0.4759, 0.076, 0.8892], ["Ti", 0.3587, 0.5058, 0.7102], ["N", 0.7166, 0.5349, 0.7973], ["O", 0.4288, 0.092, 0.8037], ["N", 0.1166, 0.6198, 0.4723], ["N", 0.8717, 0.3658, 0.9805], ["Ti", 0.1014, 0.0857, 0.9157], ["O", 0.4679, 0.8523, 0.8517], ["Sc", 0.4281, 0.7088, 0.8067], ["O", 0.5103, 0.5992, 0.8561], ["O", 0.0246, 0.7204, 0.8359], ["Ti", 0.8277, 0.3902, 0.7866], ["O", 0.4547, 0.9824, 0.4979], ["O", 0.1938, 0.4641, 0.7481], ["O", 0.2231, 0.771, 0.8918], ["O", 0.8171, 0.7879, 0.7803], ["O", 0.2997, 0.8563, 0.6733], ["O", 0.6114, 0.3822, 0.7305], ["O", 0.2617, 0.302, 0.4926], ["O", 0.9669, 0.9356, 0.483], ["Ti", 0.8403, 0.6626, 0.8236], ["O", 0.2366, 0.9943, 0.8645], ["Sc", 0.5847, 0.5062, 0.6188], ["O", 0.2198, 0.5215, 0.9472], ["Ti", 0.9231, 0.92, 0.6359], ["N", 0.8822, 0.0545, 0.7723], ["O", 0.4478, 0.4684, 0.4967], ["O", 0.4339, 0.3335, 0.8345], ["O", 0.9274, 0.2492, 0.8189], ["O", 0.0397, 0.361, 0.6638], ["Ti", 0.8204, 0.4003, 0.919], ["Sc", 0.8207, 0.1375, 0.5776], ["Sc", 0.6067, 0.5724, 0.7394], ["O", 0.7087, 0.0174, 0.953], ["O", 0.9914, 0.9814, 0.8887], ["O", 0.3117, 0.2555, 0.5662], ["O", 0.2458, 0.7507, 0.8024], ["O", 0.2094, 0.5132, 0.5532], ["N", 0.1831, 0.2437, 0.8009], ["N", 0.7085, 0.0297, 0.8646], ["Sc", 0.0692, 0.3564, 0.8467], ["O", 0.5338, 0.729, 0.9486], ["O", 0.0445, 0.6215, 0.6621], ["Ti", 0.7748, 0.1251, 0.8165], ["O", 0.1559, 0.2232, 0.8873], ["Ti", 0.845, 0.3904, 0.5462], ["N", 0.786, 0.7614, 0.5133], ["Ti", 0.0529, 0.1323, 0.7867], ["Ti", 0.1504, 0.8452, 0.839], ["O", 0.0839, 0.9588, 0.7943], ["O", 0.8577, 0.3428, 0.7322], ["O", 0.5374, 0.0788, 0.7109]]}, "structure_after_r2scan": {"lattice_angstrom": [[10.88, 0.0, 0.0], [0.0, 10.88, 0.0], [0.0, 0.0, 30.023]], "sites_fractional": [["Si", 0.0326, 0.0275, 0.4456], ["Si", 0.2323, 0.2317, 0.447], ["Si", 0.014, 0.5178, 0.4496], ["Si", 0.2259, 0.725, 0.4533], ["Si", 0.5253, 0.026, 0.4509], ["Si", 0.7401, 0.2244, 0.4624], ["Si", 0.5139, 0.524, 0.4535], ["Si", 0.7299, 0.7227, 0.4612], ["Si", 0.1227, 0.3758, 0.4058], ["Si", 0.3815, 0.1281, 0.4057], ["Si", 0.1326, 0.8738, 0.406], ["Si", 0.3741, 0.627, 0.4075], ["Si", 0.6308, 0.3735, 0.4147], ["Si", 0.8766, 0.1326, 0.4085], ["Si", 0.6314, 0.8717, 0.4124], ["Si", 0.8681, 0.6269, 0.4092], ["Si", 0.9978, 0.252, 0.3611], ["Si", 0.2552, 0.0003, 0.3614], ["Si", 0.998, 0.7506, 0.363], ["Si", 0.2518, 0.5007, 0.3619], ["Si", 0.5068, 0.2569, 0.3632], ["Si", 0.7525, 0.9993, 0.3642], ["Si", 0.5018, 0.754, 0.3636], ["Si", 0.7482, 0.4971, 0.364], ["Si", 0.125, 0.125, 0.3171], ["Si", 0.375, 0.375, 0.3171], ["Si", 0.125, 0.625, 0.3171], ["Si", 0.375, 0.875, 0.3171], ["Si", 0.625, 0.125, 0.3171], ["Si", 0.875, 0.375, 0.3171], ["Si", 0.625, 0.625, 0.3171], ["Si", 0.875, 0.875, 0.3171], ["Si", 0.0, 0.0, 0.2718], ["Si", 0.25, 0.25, 0.2718], ["Si", 0.0, 0.5, 0.2718], ["Si", 0.25, 0.75, 0.2718], ["Si", 0.5, 0.0, 0.2718], ["Si", 0.75, 0.25, 0.2718], ["Si", 0.5, 0.5, 0.2718], ["Si", 0.75, 0.75, 0.2718], ["Si", 0.125, 0.375, 0.2265], ["Si", 0.375, 0.125, 0.2265], ["Si", 0.125, 0.875, 0.2265], ["Si", 0.375, 0.625, 0.2265], ["Si", 0.625, 0.375, 0.2265], ["Si", 0.875, 0.125, 0.2265], ["Si", 0.625, 0.875, 0.2265], ["Si", 0.875, 0.625, 0.2265], ["Si", 0.0, 0.25, 0.1812], ["Si", 0.25, 0.0, 0.1812], ["Si", 0.0, 0.75, 0.1812], ["Si", 0.25, 0.5, 0.1812], ["Si", 0.5, 0.25, 0.1812], ["Si", 0.75, 0.0, 0.1812], ["Si", 0.5, 0.75, 0.1812], ["Si", 0.75, 0.5, 0.1812], ["Si", 0.125, 0.125, 0.1359], ["Si", 0.375, 0.375, 0.1359], ["Si", 0.125, 0.625, 0.1359], ["Si", 0.375, 0.875, 0.1359], ["Si", 0.625, 0.125, 0.1359], ["Si", 0.875, 0.375, 0.1359], ["Si", 0.625, 0.625, 0.1359], ["Si", 0.875, 0.875, 0.1359], ["Si", 0.0013, 0.9989, 0.0899], ["Si", 0.2478, 0.2494, 0.0895], ["Si", 0.0047, 0.4983, 0.0897], ["Si", 0.2481, 0.7485, 0.0888], ["Si", 0.501, 0.0007, 0.0905], ["Si", 0.7467, 0.2492, 0.0914], ["Si", 0.4971, 0.5055, 0.0904], ["Si", 0.7491, 0.748, 0.0908], ["Si", 0.1238, 0.3705, 0.0414], ["Si", 0.3771, 0.1263, 0.0445], ["Si", 0.119, 0.8693, 0.0422], ["Si", 0.3707, 0.6229, 0.0414], ["Si", 0.6236, 0.3792, 0.0473], ["Si", 0.8672, 0.1199, 0.0466], ["Si", 0.6222, 0.8718, 0.0452], ["Si", 0.8803, 0.6279, 0.0463], ["Si", 0.9709, 0.2581, 0.0012], ["Si", 0.2704, 0.9776, 0.0027], ["Si", 0.9721, 0.7652, 0.9949], ["Si", 0.2697, 0.4741, 0.9953], ["Si", 0.4831, 0.2756, 0.0017], ["Si", 0.7705, 0.9694, 0.0014], ["Si", 0.4809, 0.7697, 0.9984], ["Si", 0.7763, 0.4792, 0.0057], ["O", 0.7725, 0.244, 0.9059], ["O", 0.7082, 0.4791, 0.5606], ["O", 0.6834, 0.0505, 0.6089], ["O", 0.5566, 0.8623, 0.6699], ["Ti", 0.9424, 0.4839, 0.6397], ["O", 0.2748, 0.6579, 0.7113], ["Sc", 0.6292, 0.9274, 0.7289], ["N", 0.8505, 0.9336, 0.7014], ["N", 0.7769, 0.4969, 0.6566], ["O", 0.3782, 0.3723, 0.9844], ["Sc", 0.1814, 0.3001, 0.7172], ["O", 0.3647, 0.3107, 0.7456], ["Ti", 0.0703, 0.5996, 0.5343], ["O", 0.6171, 0.6243, 0.4704], ["O", 0.1914, 0.499, 0.837], ["N", 0.8674, 0.8691, 0.9761], ["O", 0.602, 0.6773, 0.595], ["O", 0.6822, 0.2765, 0.8046], ["Ti", 0.6446, 0.1381, 0.9168], ["Sc", 0.7733, 0.6545, 0.5737], ["O", 0.9408, 0.549, 0.58], ["O", 0.9512, 0.5097, 0.8044], ["N", 0.1369, 0.123, 0.4716], ["O", 0.0627, 0.8593, 0.6456], ["O", 0.0182, 0.1687, 0.9601], ["Ti", 0.5895, 0.1384, 0.6514], ["O", 0.2287, 0.019, 0.9515], ["O", 0.7314, 0.5341, 0.9566], ["Sc", 0.347, 0.9016, 0.9076], ["N", 0.7752, 0.7307, 0.8762], ["Ti", 0.3536, 0.903, 0.5329], ["O", 0.0495, 0.7584, 0.7371], ["Sc", 0.5254, 0.2093, 0.7602], ["O", 0.2927, 0.3949, 0.6712], ["O", 0.6717, 0.4517, 0.883], ["Ti", 0.7135, 0.3565, 0.6872], ["O", 0.8985, 0.9693, 0.5727], ["O", 0.2037, 0.1555, 0.65], ["O", 0.0513, 0.7597, 0.5488], ["O", 0.0494, 0.1655, 0.7277], ["N", 0.4877, 0.5893, 0.6825], ["Ti", 0.431, 0.7547, 0.6946], ["O", 0.6384, 0.0423, 0.7842], ["O", 0.023, 0.6955, 0.9512], ["O", 0.7977, 0.8005, 0.6167], ["O", 0.242, 0.0145, 0.5584], ["O", 0.8892, 0.3195, 0.5973], ["Ti", 0.8875, 0.1087, 0.706], ["O", 0.4336, 0.1073, 0.6271], ["Sc", 0.3697, 0.2846, 0.6263], ["Sc", 0.6093, 0.8586, 0.608], ["Sc", 0.6363, 0.634, 0.909], ["N", 0.5156, 0.7751, 0.7502], ["O", 0.7434, 0.1813, 0.6904], ["Sc", 0.117, 0.6123, 0.9069], ["O", 0.9616, 0.4725, 0.5002], ["N", 0.7962, 0.2518, 0.5151], ["Ti", 0.5688, 0.464, 0.8358], ["N", 0.9417, 0.1001, 0.6436], ["Sc", 0.2934, 0.9903, 0.6283], ["O", 0.5554, 0.225, 0.9581], ["O", 0.3761, 0.8773, 0.9821], ["Ti", 0.9248, 0.8569, 0.529], ["O", 0.4247, 0.8738, 0.5854], ["Ti", 0.9299, 0.8857, 0.7574], ["Sc", 0.111, 0.6111, 0.7862], ["Ti", 0.3136, 0.4108, 0.7974], ["O", 0.9641, 0.4525, 0.8956], ["O", 0.4328, 0.4263, 0.5859], ["Sc", 0.8286, 0.9039, 0.9068], ["N", 0.5802, 0.307, 0.6448], ["Ti", 0.5396, 0.0044, 0.8385], ["O", 0.2887, 0.7816, 0.4989], ["Sc", 0.3127, 0.1711, 0.8503], ["Ti", 0.1805, 0.1623, 0.5339], ["Ti", 0.3281, 0.4193, 0.5387], ["Ti", 0.0577, 0.2141, 0.6256], ["Ti", 0.1321, 0.7388, 0.6837], ["O", 0.6302, 0.1216, 0.4683], ["N", 0.4328, 0.5308, 0.7772], ["O", 0.0377, 0.1711, 0.5629], ["O", 0.4754, 0.0818, 0.89], ["Ti", 0.3559, 0.5051, 0.7116], ["N", 0.7102, 0.5402, 0.7997], ["O", 0.4279, 0.1018, 0.8048], ["N", 0.1147, 0.6238, 0.4713], ["N", 0.8695, 0.3675, 0.9822], ["Ti", 0.0993, 0.0871, 0.9166], ["O", 0.4644, 0.8589, 0.8524], ["Sc", 0.4215, 0.7154, 0.8089], ["O", 0.5068, 0.6057, 0.8585], ["O", 0.0197, 0.7248, 0.8369], ["Ti", 0.8225, 0.3966, 0.7885], ["O", 0.4602, 0.9808, 0.4976], ["O", 0.1882, 0.4659, 0.7499], ["O", 0.2204, 0.7745, 0.8924], ["O", 0.8123, 0.7914, 0.7818], ["O", 0.2908, 0.8498, 0.6706], ["O", 0.6057, 0.3917, 0.731], ["O", 0.2787, 0.2875, 0.4956], ["O", 0.9552, 0.9516, 0.483], ["Ti", 0.8361, 0.6669, 0.8255], ["O", 0.2347, 0.9982, 0.8653], ["Sc", 0.581, 0.5023, 0.6155], ["O", 0.221, 0.5234, 0.9478], ["Ti", 0.9105, 0.9168, 0.6375], ["N", 0.8796, 0.0568, 0.7735], ["O", 0.4327, 0.4809, 0.4964], ["O", 0.4265, 0.3425, 0.8381], ["O", 0.9247, 0.2534, 0.8192], ["O", 0.0426, 0.3515, 0.6627], ["Ti", 0.8193, 0.4015, 0.9211], ["Sc", 0.8321, 0.1398, 0.5764], ["Sc", 0.6011, 0.5793, 0.7423], ["O", 0.7088, 0.0193, 0.9532], ["O", 0.9925, 0.9796, 0.8892], ["O", 0.2511, 0.2808, 0.5742], ["O", 0.2394, 0.7541, 0.8036], ["O", 0.2109, 0.5311, 0.5534], ["N", 0.1798, 0.2447, 0.8013], ["N", 0.707, 0.0333, 0.8644], ["Sc", 0.0654, 0.3579, 0.8483], ["O", 0.5321, 0.7346, 0.9493], ["O", 0.048, 0.6084, 0.6623], ["Ti", 0.7716, 0.1277, 0.8159], ["O", 0.1528, 0.2252, 0.8878], ["Ti", 0.845, 0.395, 0.5441], ["N", 0.7916, 0.7549, 0.5132], ["Ti", 0.0483, 0.1343, 0.788], ["Ti", 0.1439, 0.85, 0.8405], ["O", 0.0791, 0.9591, 0.7943], ["O", 0.8527, 0.3599, 0.7336], ["O", 0.5356, 0.0866, 0.7097]]}, "definitions": "The barrier for holes is the channel's valence edge less the insulator's, and that for electrons is the insulator's conduction edge less the channel's. By our own rule, the glass's valence edge passes over one filled level for every 20 anions, which in oxides usually puts it 0.2 to 0.7 eV under the highest, and with nitrogen can put it further. Its conduction edge passes over up to as many empty levels that are spread over fewer than ten atoms.", "run_times": ["r²SCAN and HSE06 on the channel's crystal in our DFT code (8 atoms): 26 s on 16 vCPUs (Intel Xeon).", "melt, quench and vibrations of the glass with PET-MAD, 6 runs (106 atoms): 2,267 to 3,290 s each on 4 vCPUs (AMD EPYC).", "r²SCAN relaxation of the glass in our DFT code, 6 runs (106 atoms): 126 to 557 s each on 16 vCPUs (AMD EPYC, Intel Xeon).", "levels of the glass in our DFT code, once with HSE06 and twice with dielectric-dependent PBE0, 6 runs (106 atoms): 236 to 696 s each on 16 vCPUs (AMD EPYC, Intel Xeon).", "melt and quench of the insulator on the channel with PET-MAD, 10 runs (221 atoms): 490 to 2,471 s each on 16 vCPUs (AMD EPYC, Intel Xeon).", "r²SCAN relaxation of the stack in our DFT code, 10 runs (221 atoms): 109 to 397 s each on 16 vCPUs (AMD EPYC, Intel Xeon)."]}